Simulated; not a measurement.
{"formula": "YMgCuZn", "space_group": "F-43m", "property": "relaxed structure and formation energy", "method": {"name": "r²SCAN", "program": "dft", "known_error": "On alloys and other crystals with few anions or none in our tests, it missed measured formation enthalpies by 0.05 eV per atom and volumes by 1.5% on average. Its competing phases and elements may have used any of our builds. Put on one zero, their energies agreed within 0.13 meV per atom in nine of ten, but about one magnetic run in fifty ended in another state."}, "notes": ["A learned potential took the relaxation's first steps, and DFT finished it. No distortion of lower symmetry was looked for, except any that an order of spins or orbitals brings, so the crystal may be unstable against one.", "The hull is built from a list of measured and predicted phases of these elements, in the same method. Most of those were relaxed by a learned potential and then loosely by DFT, which in a few left the potential's cell as it was.", "In our tests the cohesive energies of 22 transition metals missed by 0.4 eV per atom on average, and a compound carries its elements' errors in proportion.", "The states at the Fermi level are averaged over about 0.1 eV.", "The formation energy is relative to hcp Y (ferromagnetic in r²SCAN, unlike the real metal; the moments lower that metal by about 40 meV per Y atom), hcp Mg, fcc Cu and hcp Zn.", "Our list of phases has no other structure of this formula, so none was compared."], "values": {"formation_energy_eV_per_atom": -0.271, "energy_above_hull_meV_per_atom": 22, "cohesive_energy_eV_per_atom": 3.07, "band_gap_eV": 0.0, "states_at_fermi_level_per_eV_per_atom": 0.44, "unenhanced_sommerfeld_coefficient_mJ_per_K2_per_mol_of_atoms": 1.04, "density_g_per_cm3": 5.35, "volume_Å3_per_atom": 18.78, "magnetic_order": "none", "dimensions_of_bonding": 3, "is_polar": false, "nearest_neighbours_Å": {"Mg–Cu": 2.9, "Mg–Zn": 2.9, "Y–Cu": 2.9}, "neighbours": {"Y": "4 Cu at 2.90 Å, 4 Zn at 2.90 Å and 6 Mg at 3.35 Å", "Mg": "4 Cu at 2.90 Å, 4 Zn at 2.90 Å and 6 Y at 3.35 Å", "Cu": "4 Y at 2.90 Å, 4 Mg at 2.90 Å and 6 Zn at 3.35 Å", "Zn": "4 Mg at 2.90 Å, 4 Y at 2.90 Å and 6 Cu at 3.35 Å"}, "lowest_mixture_of_other_formulas": [{"formula": "YMgCu4", "space_group": "F-43m", "share_of_atoms": 0.375, "formation_energy_eV_per_atom": -0.224, "structure_is_from": "the Materials Project"}, {"formula": "YMgZn", "space_group": "P-62m", "share_of_atoms": 0.375, "formation_energy_eV_per_atom": -0.317, "structure_is_from": "the Materials Project"}, {"formula": "YMgZn2", "space_group": "Fm-3m", "share_of_atoms": 0.25, "formation_energy_eV_per_atom": -0.361, "structure_is_from": "the Materials Project"}], "energy_above_that_mixture_meV_per_atom": 22}, "structure": {"cell": {"a": 6.698}, "sites": [["Y", "4a", 0, 0, 0], ["Mg", "4b", 0.5, 0.5, 0.5], ["Cu", "4c", 0.25, 0.25, 0.25], ["Zn", "4d", 0.75, 0.75, 0.75]], "relaxed_in": "r²SCAN", "before_relaxation": {"source": "a calculated one from the Alexandria database", "space_group": "F-43m", "cell": {"a": 6.747}, "sites": [["Y", "4a", 0, 0, 0], ["Mg", "4b", 0.5, 0.5, 0.5], ["Cu", "4c", 0.25, 0.25, 0.25], ["Zn", "4d", 0.75, 0.75, 0.75]]}}, "notes_on_the_results": {"notes": ["No lower state came from starting with parallel or opposed spins."]}, "run_times": {"relaxation_and_ground_state": ["The learned potential PET-MAD, first guess at the structure, which DFT may not use (4 atoms): 13 s on 4 vCPUs (AMD EPYC).", "r²SCAN single point, 8 runs: from 5 s (4 atoms, 432 k-points, light settings) to 21 s (8 atoms, 256 k-points, spin-polarised, light settings) on 4 vCPUs (AMD EPYC), summing to 70 s.", "r²SCAN relaxation, 2 runs (4 atoms, 4 steps): 9 s (8×8×8 k-mesh) and 20 s (14×14×14 k-mesh) on 4 vCPUs (AMD EPYC).", "r²SCAN single point with band energies (4 atoms, 9×9×9 k-mesh, bands at 108 k-points): 11 s on 4 vCPUs (AMD EPYC).", "Together these used 8.2 vCPU-minutes."]}}